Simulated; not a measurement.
{"formula": "La5N4F", "space_group": "Immm", "property": "Bader charges", "method": {"name": "r²SCAN, with Bader's analysis of the density", "program": "our DFT code", "known_error": "In our tests on over 100 crystals, our DFT code's and VASP's mean charges of an element differed by 0.01 e in the median, and by about 0.3 e at most, in perchlorates, where our DFT code's match a calculation with all the electrons."}, "notes": ["Sites are numbered by element in the order of the structure's list, and are given only where an element's atoms differ by 0.05 e or more.", "A Bader charge is not an oxidation state: in a salt it's usually smaller, and in an alloy it also counts how the atoms share the space.", "Our own script averages the atoms' charges, and gives any maximum of the density on a bond between two like atoms of a non-metal or metalloid to those atoms.", "Electrons between the atoms, as in an electride, count as an atom's unless the density has a maximum there."], "structure": {"cell": {"a": 3.715, "b": 5.285, "c": 18.766}, "sites": [["La", "2a", 0, 0, 0], ["La", "4i", 0, 0, 0.1996], ["La", "4i", 0, 0, 0.3907], ["N", "4j", 0.5, 0, 0.0961], ["N", "4j", 0.5, 0, 0.3052], ["F", "2d", 0.5, 0, 0.5]], "relaxed_in": "r²SCAN", "starting_structure": "a calculated one from the Alexandria database"}, "values": {"mean_charges_e": {"La": 1.65, "N": -1.84, "F": -0.89}, "charges_of_unlike_sites_e": {"La1": 1.72, "La2": 1.64, "La3": 1.63}, "mean_basin_volumes_Å3": {"La": 20.9, "N": 16.6, "F": 13.1}}, "ground_state": {"method": "r²SCAN", "program": "our DFT code", "energy_above_hull_meV_per_atom": 30, "magnetic_order": "none"}, "run_times": {"this_property": ["Our DFT code, r²SCAN single point with Bader charges (10 atoms, 480 k-points): 25 s on 4 vCPUs (AMD EPYC)."]}}